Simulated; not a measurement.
{"material": "amorphous SiO₂/largely crystalline HfO₂ with an oxide layer of 75% Dy and 25% Sm", "family": "dipole layers between amorphous silica and largely crystalline hafnia", "design": {"dopant": "Dy", "codopant": "Sm", "share": 25}, "added_cations_1e14_per_cm2": {"Dy": 5.44, "Sm": 1.81}, "method": "Learned potentials made this structure. NEP89 quenched the two films, and PET-MAD relaxed them, and then, with every mass set to 25 u, melted the middle of the stack at 5000 K, held it at 3200 K for 4.5 ps, cooled it to 1400 K in 9 ps and then to 100 K, and relaxed it. r²SCAN in our DFT code at 500 eV (PAW, Γ point, dipole correction) then relaxed it for up to 12 steps, towards 0.12 eV/Å. Atoms tagged 0 stayed where the potentials put them, and those tagged 2 moved as one body. The undoped stacks' and crystalline oxides' values were calculated beforehand in our DFT code, with the same PAW files. A threshold shift is the vacuum step of a blank, which is the same stack with a layer of HfO₂, less this stack's. The learned potential is poor for open 4f shells, so it melted Y in place of Dy, and only the DFT relaxation tells the two apart. There Dy is trivalent, with its 4f electrons held in the core, so their levels are left out of the gap. The learned potential is poor for open 4f shells, so it melted Y in place of Sm, and only the DFT relaxation tells the two apart. There Sm is trivalent, with its 4f electrons held in the core, so their levels are left out of the gap.", "check_against_measurements": "This method missed its check: for six elements, differences between mean shifts were 0.32 V off, where 0.25 was allowed and predicting no change gives 0.44. That supports a large change's direction, and not its size. The other quantities are unchecked. Measured with Dy alone, in other stacks: about −0.25 V from a 1 nm cap, of which an unknown share reached the interface (Van Elshocht et al., Journal of Vacuum Science and Technology B 27, 209, 2009). No measured shift was compared for Sm.", "limits": "There is no silicon channel, gate metal or fixed charge, and the layer was put at the interface by hand. The potentials have no explicit long-range electrostatics. PET-MAD's energies favour large dipoles more than r²SCAN's do, so it probably exaggerates differences between layers. The slab's free faces can set its gap. The melt's height is fixed by an assumed volume for each oxide, which the added thickness mostly repeats.", "note": "This is one small glass. Its step scatters from glass to glass by 0.6 to 1.2 V, depending on the layer, so only the mean of many is a prediction. A state's shares are as our DFT code divides it among the atoms, and another division would give other shares.", "caution": "Some of these results are doubtful; see the notes after them.", "zero_of_the_shifts": "The blank only adds HfO₂ to HfO₂, which should shift nothing, yet its vacuum step lies 0.26 ± 0.05 V from that of the stack with no layer, for an unknown cause. So the zero of these shifts is unsure by about that much, and those from the blank were mostly more negative than the measured ones.", "threshold_shift_of_all_cells_V": {"mean": -0.396, "standard_error": 0.062, "cells": 128, "mean_from_the_stack_with_no_layer": -0.131}, "r2SCAN": {"vacuum_step_hafnia_less_silica_eV": -2.446, "slab_gap_eV": 3.162, "highest_filled_state_shares": {"O": 0.95, "Si": 0.05, "Hf": 0.0, "Sm": 0.0, "Dy": 0.0}, "lowest_empty_state_shares": {"O": 0.39, "Si": 0.0, "Hf": 0.6, "Sm": 0.0, "Dy": 0.0}, "threshold_shift_V": 1.057, "largest_force_left_eV_per_angstrom": 0.629, "dopants": {"Dy": {"effective_coordination_number": 5.42, "oxygen_bond_angstrom": 2.262, "share_of_its_oxygens_on_Si": 0.46, "share_of_its_oxygens_on_Hf": 0.64}, "Sm": {"effective_coordination_number": 5.48, "oxygen_bond_angstrom": 2.344, "share_of_its_oxygens_on_Si": 0.62, "share_of_its_oxygens_on_Hf": 0.31}}, "Si_O_Si_bridges": 41, "oxygens_on_one_Si": 15, "O_O_bonds": 0}, "structure_from_the_learned_potentials": {"cell_angstrom": [10.5, 10.5, 29.0], "elements": "O O O Si O O Si Si O O O O O O Si O O Si Si O O O Si O O Si Si Si Si O O O Si Si O O O O O O O O O Si O Si O O O O O O Si Si Si O Si O Si O Si O O Si O Si Si O O O O O O O Hf O O O Hf O O O Hf O O O O Hf Hf Hf O Hf Hf Hf O Hf Hf O Hf O Hf Hf O O O Hf Hf O O O O O Hf O O O Hf O O O Hf Hf O Hf O Hf Hf O O O O O O O O O Hf O O O O O O O Sm O O O O O Dy O Dy O O Dy Dy Sm O O O Dy O Dy", "tags": "00101011101100111000011000001111010101111000110011001100011111110000110021212221121112122211212111211121221221111212221222212111111222112222121211111111111111111111", "positions_angstrom": [[1.993, 1.491, 8.722], [4.124, 2.274, 7.325], [2.048, 9.102, 12.426], [9.264, 4.665, 5.801], [8.796, 9.388, 10.309], [5.684, 2.677, 5.294], [6.124, 10.061, 8.675], [3.121, 3.038, 12.306], [9.057, 1.46, 10.942], [8.797, 4.752, 7.355], [0.722, 6.032, 12.193], [0.962, 5.757, 9.588], [2.145, 7.383, 7.785], [10.11, 0.345, 8.477], [7.258, 5.337, 10.739], [6.904, 8.569, 12.036], [3.777, 2.721, 9.667], [0.971, 0.713, 7.715], [4.201, 2.12, 5.719], [4.209, 0.537, 5.357], [8.827, 8.846, 5.81], [1.96, 2.098, 12.806], [9.712, 0.204, 10.1], [0.707, 1.694, 6.432], [6.186, 9.282, 5.79], [2.077, 8.446, 6.552], [9.853, 7.606, 6.12], [4.667, 9.713, 6.178], [4.241, 1.276, 10.392], [9.209, 7.701, 16.196], [8.193, 4.171, 11.439], [6.852, 4.692, 9.257], [0.854, 7.152, 8.75], [9.249, 3.096, 10.812], [7.365, 2.613, 7.424], [3.791, 3.819, 13.668], [4.688, 10.034, 7.766], [3.22, 10.462, 10.472], [7.541, 9.515, 15.06], [1.244, 8.396, 9.874], [4.358, 2.025, 11.859], [10.065, 7.369, 7.747], [2.804, 2.816, 5.146], [7.881, 3.848, 8.342], [5.671, 0.753, 9.74], [8.796, 2.87, 14.865], [1.689, 9.894, 7.157], [1.978, 3.761, 7.423], [0.244, 3.624, 11.046], [6.065, 5.637, 11.755], [3.549, 8.567, 5.877], [7.71, 10.076, 7.814], [1.871, 9.563, 10.889], [1.123, 4.989, 11.071], [2.926, 2.761, 8.292], [8.186, 3.61, 5.128], [1.425, 3.113, 6.038], [6.375, 8.693, 9.489], [7.556, 8.353, 10.591], [8.017, 6.778, 10.414], [3.364, 5.314, 14.223], [9.53, 2.534, 13.493], [9.396, 1.716, 15.904], [8.562, 8.308, 14.798], [9.304, 6.249, 5.384], [7.235, 2.443, 5.802], [7.643, 9.903, 6.203], [7.726, 0.898, 5.512], [9.029, 3.183, 9.222], [2.62, 4.342, 11.434], [0.268, 4.088, 5.467], [0.856, 7.983, 5.569], [8.284, 4.795, 23.82], [7.194, 2.44, 14.941], [1.74, 3.042, 23.444], [6.88, 8.254, 19.955], [8.282, 1.296, 23.816], [0.268, 10.043, 22.059], [9.655, 8.292, 22.345], [4.01, 10.064, 18.348], [4.213, 1.407, 20.188], [0.266, 3.044, 22.057], [5.204, 1.276, 18.422], [9.591, 3.159, 18.268], [9.466, 4.843, 20.249], [2.991, 10.05, 21.861], [6.694, 6.723, 17.989], [1.741, 10.043, 23.446], [1.741, 6.542, 23.44], [6.991, 6.543, 23.448], [1.817, 8.225, 15.816], [2.807, 3.099, 19.681], [4.407, 8.295, 22.342], [2.53, 10.079, 19.742], [3.035, 8.295, 23.812], [8.21, 9.912, 19.65], [2.985, 6.746, 16.48], [3.699, 6.652, 13.403], [6.987, 3.042, 23.445], [9.232, 10.177, 17.924], [5.475, 4.9, 18.479], [8.3, 3.052, 19.746], [0.592, 1.294, 23.872], [9.249, 6.084, 18.062], [3.035, 4.792, 23.81], [9.654, 1.293, 22.345], [0.299, 4.741, 18.582], [5.844, 8.297, 23.872], [5.517, 3.042, 22.054], [4.429, 8.216, 16.544], [6.529, 4.475, 16.778], [0.59, 0.106, 10.991], [5.353, 8.342, 18.489], [2.993, 6.545, 21.856], [1.633, 4.828, 20.09], [5.519, 6.545, 22.058], [4.402, 1.292, 22.345], [0.594, 4.796, 23.87], [6.965, 4.757, 19.771], [8.242, 10.044, 21.861], [6.99, 10.043, 23.444], [9.653, 4.794, 22.345], [8.285, 8.293, 23.818], [8.03, 5.872, 16.356], [0.594, 8.29, 23.871], [2.705, 6.596, 19.826], [8.046, 6.573, 19.72], [1.529, 6.381, 17.928], [4.158, 8.226, 20.169], [9.078, 1.223, 20.255], [4.306, 5.31, 15.598], [8.241, 6.543, 21.862], [0.269, 6.543, 22.05], [5.842, 4.793, 23.869], [1.591, 8.268, 19.8], [4.379, 3.173, 18.116], [4.406, 4.793, 22.34], [5.841, 1.293, 23.871], [2.988, 3.039, 21.857], [3.033, 1.295, 23.82], [4.19, 4.768, 20.205], [8.239, 3.047, 21.86], [9.398, 8.254, 19.979], [5.521, 10.044, 22.052], [0.461, 0.904, 13.544], [7.555, 6.93, 14.603], [1.946, 5.655, 14.943], [1.66, 1.389, 19.723], [9.792, 8.678, 13.829], [6.98, 2.108, 18.598], [0.146, 8.321, 17.828], [5.063, 1.153, 16.377], [1.183, 7.497, 13.594], [1.532, 10.028, 17.884], [6.555, 10.087, 18.298], [5.85, 7.173, 13.137], [3.058, 10.056, 16.231], [7.566, 0.588, 16.397], [1.55, 0.89, 15.5], [8.976, 4.396, 15.46], [4.094, 6.438, 18.292], [5.273, 3.182, 15.506], [1.666, 3.37, 17.964], [0.461, 1.462, 17.461]]}, "structure_after_r2SCAN": {"cell_angstrom": [10.5, 10.5, 29.0], "elements": "O O O Si O O Si Si O O O O O O Si O O Si Si O O O Si O O Si Si Si Si O O O Si Si O O O O O O O O O Si O Si O O O O O O Si Si Si O Si O Si O Si O O Si O Si Si O O O O O O O Hf O O O Hf O O O Hf O O O O Hf Hf Hf O Hf Hf Hf O Hf Hf O Hf O Hf Hf O O O Hf Hf O O O O O Hf O O O Hf O O O Hf Hf O Hf O Hf Hf O O O O O O O O O Hf O O O O O O O Sm O O O O O Dy O Dy O O Dy Dy Sm O O O Dy O Dy", "tags": "00101011101100111000011000001111010101111000110011001100011111110000110021212221121112122211212111211121221221111212221222212111111222112222121211111111111111111111", "positions_angstrom": [[1.993, 1.491, 8.722], [4.124, 2.274, 7.325], [2.061, 9.255, 12.398], [9.264, 4.665, 5.801], [8.83, 9.29, 10.245], [5.684, 2.677, 5.294], [6.144, 10.037, 8.638], [3.108, 3.021, 12.018], [9.023, 1.329, 10.928], [8.797, 4.752, 7.355], [0.587, 5.933, 12.091], [0.926, 5.736, 9.499], [2.145, 7.383, 7.785], [10.11, 0.345, 8.477], [7.204, 5.341, 10.692], [6.851, 8.613, 11.956], [3.79, 2.69, 9.676], [0.971, 0.713, 7.715], [4.201, 2.12, 5.719], [4.209, 0.537, 5.357], [8.827, 8.846, 5.81], [1.92, 2.101, 12.464], [9.678, 0.148, 10.041], [0.707, 1.694, 6.432], [6.186, 9.282, 5.79], [2.077, 8.446, 6.552], [9.853, 7.606, 6.12], [4.667, 9.713, 6.178], [4.304, 1.222, 10.336], [9.356, 7.734, 15.706], [8.109, 4.229, 11.467], [6.817, 4.742, 9.198], [0.854, 7.152, 8.75], [9.184, 3.036, 11.008], [7.365, 2.613, 7.424], [3.751, 3.823, 13.373], [4.688, 10.034, 7.766], [3.278, 10.416, 10.383], [7.524, 9.474, 14.706], [1.291, 8.328, 9.913], [4.399, 1.962, 11.81], [10.065, 7.369, 7.747], [2.804, 2.816, 5.146], [7.881, 3.848, 8.342], [5.736, 0.725, 9.719], [8.863, 3.012, 14.281], [1.689, 9.894, 7.157], [1.978, 3.761, 7.423], [0.227, 3.575, 10.831], [5.992, 5.673, 11.702], [3.549, 8.567, 5.877], [7.71, 10.076, 7.814], [1.918, 9.566, 10.807], [1.049, 4.939, 10.938], [2.926, 2.761, 8.292], [8.186, 3.61, 5.128], [1.425, 3.113, 6.038], [6.372, 8.646, 9.422], [7.544, 8.325, 10.535], [8.002, 6.762, 10.413], [3.347, 5.366, 13.752], [9.498, 2.72, 12.844], [9.574, 1.8, 15.182], [8.599, 8.34, 14.352], [9.304, 6.249, 5.384], [7.235, 2.443, 5.802], [7.643, 9.903, 6.203], [7.726, 0.898, 5.512], [8.841, 3.121, 9.371], [2.602, 4.394, 11.248], [0.268, 4.088, 5.467], [0.856, 7.983, 5.569], [8.435, 4.821, 23.316], [7.283, 2.569, 14.412], [1.89, 3.068, 22.94], [7.054, 8.29, 19.444], [8.432, 1.322, 23.312], [0.419, 10.07, 21.555], [9.805, 8.319, 21.842], [4.162, 10.095, 17.838], [4.339, 1.425, 19.692], [0.417, 3.071, 21.553], [5.324, 1.331, 17.934], [9.7, 3.2, 17.718], [9.64, 4.86, 19.742], [3.142, 10.076, 21.357], [6.844, 6.743, 17.523], [1.891, 10.069, 22.943], [1.891, 6.568, 22.936], [7.142, 6.569, 22.944], [1.922, 8.262, 15.458], [2.933, 3.131, 19.18], [4.557, 8.321, 21.839], [2.68, 10.137, 19.24], [3.185, 8.321, 23.309], [8.387, 9.947, 19.142], [3.156, 6.796, 16.02], [3.512, 6.731, 12.928], [7.138, 3.069, 22.941], [9.391, 10.252, 17.414], [5.635, 4.923, 18.019], [8.455, 3.09, 19.233], [0.742, 1.32, 23.369], [9.406, 6.117, 17.568], [3.186, 4.819, 23.307], [9.805, 1.319, 21.841], [0.452, 4.769, 18.069], [5.994, 8.323, 23.369], [5.667, 3.068, 21.551], [4.605, 8.258, 16.023], [6.615, 4.526, 16.271], [0.614, 0.071, 10.852], [5.524, 8.392, 17.994], [3.144, 6.571, 21.353], [1.784, 4.847, 19.593], [5.67, 6.571, 21.554], [4.552, 1.319, 21.841], [0.744, 4.822, 23.366], [7.139, 4.803, 19.291], [8.393, 10.07, 21.358], [7.14, 10.07, 22.941], [9.803, 4.82, 21.842], [8.436, 8.319, 23.314], [8.149, 5.912, 15.894], [0.744, 8.317, 23.367], [2.855, 6.627, 19.325], [8.219, 6.611, 19.219], [1.683, 6.414, 17.478], [4.337, 8.241, 19.665], [9.219, 1.261, 19.746], [4.506, 5.519, 14.959], [8.392, 6.57, 21.358], [0.42, 6.569, 21.547], [5.993, 4.819, 23.366], [1.769, 8.309, 19.308], [4.484, 3.225, 17.622], [4.556, 4.819, 21.837], [5.991, 1.319, 23.367], [3.138, 3.065, 21.354], [3.184, 1.321, 23.317], [4.346, 4.804, 19.716], [8.389, 3.073, 21.357], [9.569, 8.292, 19.473], [5.672, 10.07, 21.548], [0.398, 0.783, 13.124], [7.649, 6.936, 14.196], [2.023, 5.638, 14.657], [1.79, 1.438, 19.25], [9.805, 8.827, 13.404], [7.07, 2.222, 18.119], [0.325, 8.363, 17.326], [5.189, 1.23, 15.889], [1.153, 7.511, 13.307], [1.683, 10.093, 17.421], [6.694, 10.173, 17.874], [5.732, 7.238, 13.024], [3.2, 10.105, 15.739], [7.667, 0.698, 15.896], [1.616, 0.839, 15.084], [9.109, 4.469, 14.959], [4.256, 6.463, 17.789], [5.35, 3.267, 14.985], [1.794, 3.381, 17.462], [0.589, 1.495, 16.928]]}, "notes_on_the_results": {"known_limit": "Where our DFT code holds a lanthanide's 4f shell in the core, it uses pslibrary's PAW files with an added f projector. That projector was set by agreement with VASP, so a repeat in VASP isn't wholly independent. "}, "run_times": ["melt and quench of 2 cells with the learned potential PET-MAD, 64 runs (164 atoms): 2,102 to 5,793 s each on 4 vCPUs (AMD EPYC, Intel Xeon).", "r²SCAN relaxation in our DFT code, 128 runs (164 atoms): 162 to 1,256 s each on 16 vCPUs (AMD EPYC, Intel Xeon).", "HSE06 single point in our DFT code, 4 runs (164 atoms): 432 to 1,277 s each on 16 vCPUs (AMD EPYC, Intel Xeon)."]}